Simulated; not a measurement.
{"formula": "Cs2PdI2Cl2", "space_group": "Pmm2", "property": "electric field gradients and quadrupole couplings", "method": {"name": "r²SCAN+rVV10", "program": "dft", "known_error": "In our tests on 74 crystals, 83 quadrupole couplings of various elements lay typically 10% from the measured ones, and within 25% four times in five, though small ones can be far off."}, "notes": ["The gradients are for atoms at rest. Vzz is the tensor's principal value of largest size. A coupling is the size of eQVzz/h, for the isotope's tabulated quadrupole moment Q (Stone, IAEA, INDC(NDS)-0833, 2021). A site's number counts its element's sites in the structure's order.", "Spin–orbit coupling is left out, which can move the gradients at and beside I. In our tests it moved some heavy elements' by next to nothing, and Bi's in Bi₂Se₃ by over half.", "The remaining notes are on the crystal's structure and ground state.", "In our tests on compounds of Rh, Ir, Pd, Pt or Au with oxygen or a halogen, the gap in r²SCAN+rVV10 was typically 30 to 50% narrower than HSE06's, which may itself be too wide.", "With spin–orbit coupling a gap in r²SCAN+rVV10 is usually too narrow, so it needn't be nearer the real one than the gap without."], "caution": "Some of these results are doubtful; see the notes after them.", "structure": {"cell": {"a": 4.774, "b": 7.829, "c": 7.823}, "sites": [["Cs", "1a", 0, 0, 0], ["Cs", "1b", 0, 0.5, 0.4011], ["Pd", "1c", 0.5, 0, 0.4554], ["I", "2h", 0.5, 0.2357, 0.689], ["Cl", "2h", 0.5, 0.2137, 0.2404]], "relaxed_in": "r²SCAN+rVV10", "starting_structure": "a calculated one from the Open Quantum Materials Database"}, "values": {"sites": {"Cs1": {"Vzz_1e21_V_per_m2": 4.1, "asymmetry": 0.94, "isotope": "133Cs", "quadrupole_coupling_size_MHz": 0.34, "highest_NQR_line_MHz": 0.066}, "Cs2": {"Vzz_1e21_V_per_m2": 4.72, "asymmetry": 0.42, "isotope": "133Cs", "quadrupole_coupling_size_MHz": 0.391, "highest_NQR_line_MHz": 0.082}, "Pd": {"Vzz_1e21_V_per_m2": null}, "I": {"Vzz_1e21_V_per_m2": 62.0, "asymmetry": 0.14, "isotope": "127I", "quadrupole_coupling_size_MHz": 1032, "highest_NQR_line_MHz": 308}, "Cl": {"Vzz_1e21_V_per_m2": 15.3, "asymmetry": 0.22, "Vzz_axis": "towards a neighbouring Pd", "isotope": "35Cl", "quadrupole_coupling_size_MHz": 30.3, "highest_NQR_line_MHz": 15.3}}}, "ground_state": {"method": "r²SCAN+rVV10", "program": "dft", "energy_above_hull_meV_per_atom": 53, "magnetic_order": "none"}, "notes_on_the_results": {"notes": ["In 10²¹ V/m², Vzz comes out as −16.5 (asymmetry 0.00) at Pd. That isn't given as a value, since it's what is left of large parts that cancel, on which our codes have disagreed.", "By Löwdin's projections, Cl's p orbital along the axis of Vzz holds 1.67 electrons, and the two across it 1.88 each on average. These counts move charge from anions to cations, so they compare only between sites with like neighbours, and to about 0.03 electron. In our tests such counts followed large changes of a gradient, but not always those of about 10%.", "Where the asymmetry is near 1, Vzz's sign and axis say little."]}, "run_times": {"this_property": ["r²SCAN+rVV10 single point with electric field gradients (7 atoms, 128 k-points): 27 s on 4 vCPUs (Intel Xeon).", "r²SCAN+rVV10 single point (7 atoms, 128 k-points): 56 s on 4 vCPUs (Intel Xeon).", "Together these used 5.5 vCPU-minutes."]}}